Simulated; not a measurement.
{"formula": "MgAu10", "space_group": "C2/m", "property": "electric field gradients and quadrupole couplings", "method": {"name": "r²SCAN", "program": "dft", "known_error": "These runs use's own PAW data, which differ from the ground state's."}, "notes": ["The gradients are for atoms at rest. Vzz is the tensor's principal value of largest size. A coupling is the size of eQVzz/h, for the isotope's tabulated quadrupole moment Q (Stone, IAEA, INDC(NDS)-0833, 2021). A site's number counts its element's sites in the structure's order.", "Spin–orbit coupling is left out, which can move the gradients at and beside Au. In our tests it moved some heavy elements' by next to nothing, and Bi's in Bi₂Se₃ by over half."], "caution": "Some of these results are doubtful; see the notes after them.", "values": {"sites": {"Mg": {"Vzz_1e21_V_per_m2": 0.05, "asymmetry": 0.27, "isotope": "25Mg", "quadrupole_coupling_size_MHz": 0.263, "highest_NQR_line_MHz": 0.078}, "Au1": {"Vzz_1e21_V_per_m2": 6.15, "asymmetry": 0.26, "Vzz_axis": "along its bonds to Au and Mg", "isotope": "197Au", "quadrupole_coupling_size_MHz": 81.4, "highest_NQR_line_MHz": 41.1}, "Au2": {"Vzz_1e21_V_per_m2": 4.9, "asymmetry": 0.74, "Vzz_axis": "along its bonds to Au and Mg", "isotope": "197Au", "quadrupole_coupling_size_MHz": 64.8, "highest_NQR_line_MHz": 35.3}, "Au3": {"Vzz_1e21_V_per_m2": 1.35, "asymmetry": 0.72, "Vzz_axis": "along b", "isotope": "197Au", "quadrupole_coupling_size_MHz": 17.9, "highest_NQR_line_MHz": 9.67}, "Au4": {"Vzz_1e21_V_per_m2": -7.42, "asymmetry": 0.11, "Vzz_axis": "at 39° to its shortest bond (to Au)", "isotope": "197Au", "quadrupole_coupling_size_MHz": 98.1, "highest_NQR_line_MHz": 49.2}, "Au5": {"Vzz_1e21_V_per_m2": -7.07, "asymmetry": 0.11, "Vzz_axis": "at 46° to its shortest bond (to Au)", "isotope": "197Au", "quadrupole_coupling_size_MHz": 93.5, "highest_NQR_line_MHz": 46.8}}}, "structure": {"cell": {"a": 14.884, "b": 4.087, "c": 6.533, "beta": 105.04}, "sites": [["Mg", "2a", 0, 0, 0], ["Au", "4i", 0.0891, 0, 0.4439], ["Au", "4i", 0.1812, 0, 0.9116], ["Au", "4i", 0.2752, 0, 0.3683], ["Au", "4i", 0.3664, 0, 0.8239], ["Au", "4i", 0.454, 0, 0.2699]], "relaxed_in": "r²SCAN", "starting_structure": "a guess, made by putting other elements into another crystal's structure, and relaxing or resizing it with learned potentials"}, "ground_state": {"method": "r²SCAN", "program": "dft", "energy_above_hull_meV_per_atom": 0, "magnetic_order": "none"}, "notes_on_the_results": {"notes": ["At Au2, a coarser mesh of k-points changes the gradient by 6%.", "At Au3, a coarser mesh of k-points changes the gradient by 9%.", "By Löwdin's projections in the DFT code, Au1's d orbitals hold 9.79 electrons, and dxy + dx²−y² − (dxz + dyz)/2 − dz² is 0.00, with z along the axis of Vzz; Au4's d orbitals hold 9.79 electrons, and dxy + dx²−y² − (dxz + dyz)/2 − dz² is +0.01, with z along the axis of Vzz; Au5's d orbitals hold 9.78 electrons, and dxy + dx²−y² − (dxz + dyz)/2 − dz² is +0.01, with z along the axis of Vzz. These counts move charge from anions to cations, so they compare only between sites with like neighbours, and to about 0.03 electron. A positive imbalance makes Vzz more positive, but uneven p orbitals, which aren't counted, often outweigh it.", "The gradient at Au1, Au2, Au3, Au4 and Au5 is less sure than the known error says. Those of linear gold(I) were 11 to 38% too small, and those of square-planar gold(III) up to 1.9 mm/s off, most of all where the measured one is near zero.", "At Mg, a coarser mesh of k-points may change the gradient by up to a quarter, or by 0.04 × 10²¹ V/m² where it is small."]}, "run_times": {"this_property": ["r²SCAN single point with electric field gradients (11 atoms, 1,080 k-points): 84 s on 16 vCPUs (Intel Xeon).", "r²SCAN single point with electric field gradients on a coarser k-mesh as a check (11 atoms, 450 k-points): 98 s on 4 vCPUs (Intel Xeon).", "r²SCAN single point (11 atoms, 450 k-points): 21 s on 16 vCPUs (AMD EPYC).", "Together these used 35 vCPU-minutes."]}}